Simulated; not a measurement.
{"formula": "Li2ErTmS4", "space_group": "P2/m", "property": "refractive index and optical absorption", "method": {"name": "r²SCAN by independent particles, moved to HSE06's gap, without excitons, local fields, phonons or spin–orbit coupling", "program": "our DFT code", "known_error": "We have no test with 4f electrons held in the core, and in our tests on 54 other crystals with direct gaps over 1.2 eV, it missed the refractive index measured below the gap by 3% on average."}, "notes": ["The 4f electrons of Er and Tm are held in the core, so every transition from or to them is missing, and the real crystal can absorb light below these onsets.", "The onsets share the error of HSE06's gap. In our tests on six semiconductors with 4f electrons in the core, HSE06's gap was narrower than the measured one, mostly an edge of absorption, by 0.35 eV on average and by up to 0.6.", "The remaining notes are on the crystal's structure and ground state.", "Er and Tm are calculated as trivalent, with their 4f electrons held in the core, so those moments and levels are left out. Their PAW files are pslibrary's, regenerated with an added f projector that was set by agreement with VASP.", "Tm's empty 4f level may really lie below the conduction band, and narrow the gap.", "The gap in r²SCAN is usually too narrow, unless a real 4f level lies inside it."], "structure": {"cell": {"a": 6.543, "b": 3.855, "c": 6.677, "beta": 109.89}, "sites": [["Li", "1a", 0, 0, 0], ["Li", "1f", 0, 0.5, 0.5], ["Er", "1e", 0.5, 0.5, 0], ["Tm", "1g", 0.5, 0, 0.5], ["S", "2m", 0.2525, 0, 0.7497], ["S", "2n", 0.253, 0.5, 0.2521]], "relaxed_in": "r²SCAN", "starting_structure": "a calculated one from the Alexandria database"}, "values": {"refractive_index_at_long_wavelengths": 2.32, "electronic_permittivity": 5.38, "refractive_index_at_589_nm": 2.43, "refractive_index_at_589_nm_by_polarisation": {"perpendicular to the bc plane": 2.35, "along b": 2.47, "along c": 2.47}, "birefringence_at_long_wavelengths": 0.095, "birefringence_at_589_nm": 0.117, "abbe_number": 16, "onset_of_direct_absorption_at_1_per_μm_eV": 4.0, "onset_above_band_gap_eV": 1.06, "onset_of_direct_absorption_at_10_per_μm_eV": 4.05, "direct_absorption_at_589_nm_per_μm": 0, "efficiency_of_an_ideal_solar_cell_0.5_μm_thick_by_direct_absorption_percent": 0.0}, "ground_state": {"method": "r²SCAN", "program": "our DFT code", "energy_above_hull_meV_per_atom": 0, "magnetic_order_without_4f_moments": "none"}, "notes_on_the_results": {"notes": ["Every transition is moved up by 0.51 eV, which makes the least direct gap 2.96 eV, as in HSE06. That is also its band gap, to within 0.02 eV.", "The transition across r²SCAN's least direct gap, at Γ, is forbidden or nearly so: its Kane energy 2|p|²/m is under 0.01 eV. The first transition at that point whose mean Kane energy is 1 eV or more lies 1.08 eV higher.", "Direct absorption that is under 1 per μm, but can still matter in a thick piece, begins at the least direct gap of 2.96 eV.", "The polarisations' onsets lie close together: their spread, from where one reaches 1 per μm to where all do, is 0.02 eV.", "Up to 10 eV, the mean ε₂, smoothed by 0.1 eV, has peaks of 9.9 at 4.7 eV and 9.8 at 7.2 eV.", "Sunlight (AM1.5G) offers 2.2 mA/cm² above the band gap of 2.94 eV, of which a film 500 nm thick on a mirror, with no reflection at its front, absorbs 0.0. With only the radiative loss of a perfect absorber with that gap, a film's efficiency would be 0.0%."]}, "run_times": {"this_property": ["Our DFT code, HSE06 single point with band energies (8 atoms, 54 k-points, bands at 3 k-points): 90 s on 16 vCPUs (Intel Xeon).", "Our DFT code, r²SCAN single point with independent-particle optics (8 atoms, 120 k-points, 60-point k-mesh for the optics, 68 bands, k·p interpolation between the k-points): 55 s on 4 vCPUs (Intel Xeon).", "Our DFT code, r²SCAN single point with independent-particle optics (8 atoms, 120 k-points, 1 k-point for the optics, 24 empty bands): 19 s on 4 vCPUs (Intel Xeon).", "Together these used 29 vCPU-minutes."]}}